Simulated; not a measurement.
{"formula": "ZrC", "space_group": "Fm-3m", "property": "relaxed structure and ground state", "method": {"name": "vdW-DF2", "program": "VASP 6.6.1", "in_general": "The crystal is relaxed with density functional theory in VASP, a plane-wave PAW code, using vdW-DF2, a nonlocal van der Waals functional, with spin. DFT starts from a learned potential's guess (PET-MAD or PET-OMat) where that lies near the starting structure, and from the starting structure too where the guess goes far. A few collinear magnetic orders are tried wherever a moment survives, and the relaxation keeps the starting symmetry unless such an order lowers it. All this is at 0 K, for perfectly ordered crystals, without zero-point energy, spin–orbit coupling or a Hubbard U. VASP gives the energies, forces and stresses, and our own optimiser moves the atoms and the cell, with the stress corrected for the finite cutoff."}, "values": {"volume_Å3_per_atom": 13.75, "density_g_per_cm3": 6.23, "formation_energy_eV_per_atom": -0.825, "band_gap_eV": 0.0, "magnetic_order": "none"}, "structure": {"cell": {"a": 4.792}, "sites": [["Zr", "4a", 0, 0, 0], ["C", "4b", 0.5, 0.5, 0.5]], "relaxed_in": "vdW-DF2", "starting_structure": "a measured one from the Crystallography Open Database", "before_relaxation": {"space_group": "Fm-3m", "cell": {"a": 4.7}, "sites": [["Zr", "4a", 0, 0, 0], ["C", "4b", 0.5, 0.5, 0.5]]}}, "measured": ["Measured at 298 K: a = 4.700 Å (Journal of Solid State Chemistry, 2012; COD 1562921). The relaxed volume is 6.0% larger."], "notes_on_the_results": {"notes": ["Relaxed ZrC: space group Fm-3m, 2 atoms in the primitive cell, 13.75 Å³ per atom, 6.23 g/cm³", "Neighbours: Zr has 6 C at 2.40 Å and 12 Zr at 3.39 Å [ZrC₆ octahedron]. C has 6 Zr at 2.40 Å.", "Formation energy: −0.825 eV per atom, from hcp Zr (space group P6_3/mmc) and graphite (space group P6_3/mmc).", "Magnetism: no moments. No lower state came from starting with parallel spins.", "Band gap (vdW-DF2): none, so it is a metal. Its electrons could fill whole bands, but these overlap the next by at least 1.21 eV. The density of states at the Fermi level, averaged over about 0.1 eV, is 0.15 per eV per atom."]}, "run_times": {"this_calculation": ["VASP, vdW-DF2 single point, 3 runs (2 atoms, light settings): from 10 s (11×11×11 k-mesh) to 15 s (11×11×11 k-mesh, spin-polarised) on 16 vCPUs, summing to 38 s.", "The learned potential PET-OMat, finite-difference Hessian to precondition DFT's relaxation, 2 runs (2 atoms): 6 s each on 4 vCPUs (Intel Xeon).", "VASP, vdW-DF2 relaxation, 2 runs (2 atoms): 48 s (16×16×16 k-mesh, 3 steps) and 51 s (12×12×12 k-mesh, 4 steps) on 16 vCPUs (AMD EPYC).", "VASP, vdW-DF2 single point with band energies (2 atoms, 12×12×12 k-mesh, bands at 145 k-points): 25 s on 16 vCPUs (Intel Xeon).", "Together these used 44 vCPU-minutes."]}}